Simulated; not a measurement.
{"formula": "LaMn2Al2C", "space_group": "P4/mmm", "property": "orbital make-up of the electronic states", "method": {"name": "r²SCAN, with Löwdin's projections of the states", "program": "our DFT code", "known_error": "In our tests on 61 crystals, our DFT code and VASP agreed within 0.05 eV on a centre and 1 point on a share nine times in ten, but another choice of orbitals often changes a share by 10 to 60% of itself, and typically moves a centre by 0.1 eV, or by 0.3 for an early metal's d and 0.7 for a metal's p."}, "notes": ["Our DFT code projects the states on free atoms' orbitals, made orthogonal by Löwdin's method, and our own script averages over energy, so counts and shares are approximate.", "A shell's centre is the mean energy of the middle 80% of its filled states, over all its element's atoms, and its marks are the means around their 10% and 90% points. Its count includes its share of the bonds, so a formally empty shell has one too.", "Energies are from the Fermi level, and states are counted down to −12 eV, or −17 for La 5d, Al 3p and C 2p. A shell may have gaps between its marks, so its centre is a mean and needn't be a level. Weight in a distant band can pull a mark far out, and the centre too.", "Densities of states are of both spins, and are converged to about 5%, except beside narrow peaks and in dips. Those at the Fermi level are averaged over about 0.1 eV, so beside a steep edge they take in its tail.", "The rest of the states lies in shells that aren't named, such as most elements' outer s, or in no orbital, as between the atoms. Most metals' empty p shells aren't projected on, so their neighbours' counts and shares take in part of that weight.", "The d shell of La is wide enough to take in part of the neighbours' states, so its weight in the filled states and at the Fermi level can be too high.", "The f shell of La is empty in the free atom, so its count is mixed in from other states, and its weight in the filled states and at the Fermi level depends much on the projection.", "The remaining notes are on the crystal's structure and ground state.", "r²SCAN can give a metal moments that are too large, or that the real one lacks, and can choose the wrong order."], "values": {"filled_shells": {"La 5d": {"electrons_per_atom": 2.4, "centre_eV": -2.29, "lower_mark_eV": -6.4, "upper_mark_eV": -0.4}, "La 4f": {"electrons_per_atom": 0.2, "centre_eV": -1.65, "lower_mark_eV": -4.8, "upper_mark_eV": -0.2}, "Mn 3d": {"electrons_per_atom": 5.7, "centre_eV": -2.61, "lower_mark_eV": -4.6, "upper_mark_eV": -0.8}, "Al 3p": {"electrons_per_atom": 2.3, "centre_eV": -2.53, "lower_mark_eV": null, "upper_mark_eV": -0.6}, "C 2p": {"electrons_per_atom": 3.3, "centre_eV": -3.62, "lower_mark_eV": -5.7, "upper_mark_eV": -1.5}}, "states_at_the_fermi_level_per_eV_per_atom": 0.38, "mean_states_per_eV_per_atom_in_ranges_from_the_fermi_level": {"−1.5 to 0 eV": 0.69, "−0.3 to 0 eV": 0.44, "0 to 0.3 eV": 0.27, "0 to 1.5 eV": 0.53}, "shares_at_the_fermi_level_percent": {"Mn 3d": 40, "La 5d": 23, "Al 3p": 16, "C 2p": 8, "La 4f": 3, "the rest": 11}, "states_at_the_fermi_level_per_eV_per_atom_of_its_element": {"La 5d": 0.53, "La 4f": 0.063, "Mn 3d": 0.46, "Al 3p": 0.18, "C 2p": 0.18}}, "structure": {"cell": {"a": 4.114, "c": 5.818}, "sites": [["La", "1a", 0, 0, 0], ["Mn", "2e", 0, 0.5, 0.5], ["Al", "2h", 0.5, 0.5, 0.2294], ["C", "1b", 0, 0, 0.5]], "relaxed_in": "r²SCAN", "starting_structure": "a calculated one from the Alexandria database"}, "ground_state": {"method": "r²SCAN", "program": "our DFT code", "energy_above_hull_meV_per_atom": 97, "magnetic_order": "antiferromagnetic"}, "notes_on_the_results": {"notes": ["Part of Al 3p lies far down, among the s bands, which pull its lower mark down to −8.2 eV, so that isn't given as a value.", "Within 1.5 eV of the Fermi level the density of states, per eV and atom and averaged over about 0.1 eV, is highest (1.08) at −0.95 eV. It stays above half of that from −1.33 to −0.43 eV. Within 1.5 eV of the Fermi level it is lowest (0.24) at +0.15 eV."]}, "run_times": {"this_property": ["Our DFT code, r²SCAN single point with density of states (12 atoms, 243 k-points, 1,536-point k-mesh for the density of states, spin-polarised): 34 s on 16 vCPUs (Intel Xeon)."]}}